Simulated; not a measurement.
{"formula": "WTe2", "space_group": "P-6m2", "property": "band gap", "method": {"name": "HSE06, without phonons or spin–orbit coupling, but for the values that name the coupling", "program": "dft", "known_error": "In our tests on 150 semiconductors to which it gave 1 to 4 eV, HSE06 missed the measured gap by 0.3 eV on average, and was up to about 1 eV too narrow in ionic ones."}, "notes": ["The change that spin–orbit coupling makes to the gap is from HSE06 made self-consistent with it.", "In our tests on 16 gaps under 4 eV, HSE06 with the coupling was 0.2 eV narrower than measured on average, and it can be 1 eV narrower in an ionic crystal."], "caution": "The crystal's structure or ground state is in some doubt; see the notes after the results.", "values": {"band_gap_eV": 1.39, "gap_type": "direct", "valence_top_at": "K", "conduction_bottom_at": "K", "least_direct_gap_eV": 1.39, "band_gap_with_spin_orbit_eV": 0.97, "least_direct_gap_with_spin_orbit_eV": 0.97}, "measured": ["Measured on WTe2 (1T' monolayer, Pmn21): band gap 0.06 eV (monolayer, film, ARPES)."], "structure": {"cell": {"a": 3.543, "c": 28.901}, "sites": [["W", "1a", 0, 0, 0], ["W", "1d", "1/3", "2/3", 0.5], ["W", "2g", 0, 0, 0.2525], ["Te", "2g", 0, 0, 0.4378], ["Te", "2h", "1/3", "2/3", 0.0622], ["Te", "2i", "2/3", "1/3", 0.1904], ["Te", "2i", "2/3", "1/3", 0.3148]], "relaxed_in": "r²SCAN+rVV10", "starting_structure": "a calculated one from the Open Quantum Materials Database"}, "ground_state": {"method": "r²SCAN+rVV10", "program": "dft", "energy_above_hull_meV_per_atom": 40, "band_gap_eV": 1.09, "band_gap_with_spin_orbit_eV": 0.77, "magnetic_order": "none"}, "notes_on_the_results": {"notes": ["The remaining notes are on the crystal's structure and ground state.", "The crystal lies 40 meV per atom above another structure of this formula, one from the Materials Project in space group Pmn2_1."]}, "run_times": {"this_property": ["HSE06 single point with band energies, 2 runs (12 atoms): 41 s (25 k-points, bands at 1 k-point) and 87 s (64 k-points, bands at 2 k-points) on 16 vCPUs (Intel Xeon).", "HSE06+SOC single point with band energies (12 atoms, 25 k-points, bands at 1 k-point): 2.4 min on 32 vCPUs (AMD EPYC).", "Together these used 1.8 vCPU-hours."]}}